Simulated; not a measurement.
{"formula": "Ag2F5", "space_group": "P-1", "property": "lattice thermal conductivity", "of": {"temperature_K": 600}, "method": {"name": "the phonons' Boltzmann equation with three-phonon, four-phonon and isotope scattering but none by spins, and wave-like tunnelling between branches, on forces from r²SCAN", "program": "The DFT code, phono3py 4.13 and FourPhonon 1.3, with our own scripts for the force constants", "known_error": "In our tests near 300 K, some in PBEsol, crystals that were too anharmonic for this method or had imaginary modes came out at 0.3 to 4 times the measured value."}, "notes": ["The forces are those of the ferrimagnetic state that was calculated, at 0 K. Heat that the spins carry is left out, and so is their scattering of phonons. That scattering would lower the lattice's part, above all where the spins are disordered. In our test at 300 K, MnF₂, MnO and MnTe, and NiO and Fe₂O₃ with a U, came out at 0.7 to 1.4 times their measured conductivities, but Cr₂O₃ at 3.4 times.", "An element's sites are numbered in the order in which the structure lists them.", "Wavevectors q are in the reciprocal axes of the conventional cell.", "The remaining notes are on the crystal's structure and ground state.", "r²SCAN can choose the wrong magnetic order, or give one to a crystal that really has none."], "caution": "Some of these results are doubtful; see the notes after them.", "values": {"conductivity_W_per_m_K": null}, "structure": {"cell": {"a": 4.923, "b": 7.373, "c": 11.178, "alpha": 88.72, "beta": 90.75, "gamma": 105.72}, "sites": [["Ag", "1a", 0, 0, 0], ["Ag", "1b", 0, 0, 0.5], ["Ag", "1c", 0, 0.5, 0], ["Ag", "1g", 0, 0.5, 0.5], ["Ag", "2i", 0.455, 0.2876, 0.2672], ["Ag", "2i", 0.4561, 0.7786, 0.2517], ["F", "2i", 0.0151, 0.6594, 0.6355], ["F", "2i", 0.069, 0.7766, 0.9234], ["F", "2i", 0.1164, 0.6256, 0.1599], ["F", "2i", 0.1639, 0.7304, 0.4079], ["F", "2i", 0.2103, 0.0551, 0.6595], ["F", "2i", 0.3092, 0.1677, 0.9133], ["F", "2i", 0.3439, 0.0497, 0.1845], ["F", "2i", 0.3878, 0.1457, 0.4191], ["F", "2i", 0.4414, 0.4749, 0.6483], ["F", "2i", 0.47, 0.5724, 0.8803]], "relaxed_in": "r²SCAN", "starting_structure": "a measured one from the Crystallography Open Database"}, "ground_state": {"method": "r²SCAN", "program": "dft", "energy_above_hull_meV_per_atom": 0, "magnetic_order": "ferrimagnetic"}, "notes_on_the_results": {"notes": ["The conductivity isn't settled, since at 600 K the calculated widths of its phonons are on average 14.8% of their frequencies, and we trust this perturbation theory only up to 8%. Without four-phonon scattering, whose calculated rates are unsure once they are so high, the mean width would be 9.4%. The fitted force constants give no imaginary phonon.", "The solution itself came to 0.89 W/(m K), as a mean over directions. That and the figures below may be far off, and count as no values. In our tests, crystals that were too anharmonic mostly came out at 0.4 to 0.9 times their measured conductivities, but CuI at 4 times. The force constants were fitted to the forces in 142 randomly displaced supercells, with Born charges found by perturbation theory with PBEsol+U, on the crystal as relaxed in that, with a U of 5 eV on Ag.", "By direction, the solution came to 0.63 W/(m K) along a, 0.93 along b and 1.00 along c, and its principal values are 0.56, 0.95 and 1.16. The lowest lies 20° from a.", "The heat capacity is 2.86 MJ/(m³ K). In displacements as large as classical thermal motion's, the cubic forces are 29% of the harmonic ones. The strongest bonds set that figure, which says little of a loosely held atom. Over all the modes, most of which carry little heat, the phonons' widths are on average 14.8% of their frequencies, and would be 9.4% without four-phonon scattering. Four-phonon collisions make 34% of the scattering of those that carry the heat.", "Half of the heat is carried by phonons below 42 cm⁻¹, and nine tenths below 451, in a spectrum that reaches 587 and whose widest gap runs from 337 to 376. Half is carried by free paths of over 1.3 nm, in modes that hold 2.1% of the heat capacity. Half is carried by phonons that are faster than 1.6 km/s, and half by those that live longer than 0.96 ps. These medians follow whichever modes still carry the heat, so more scattering can raise them. Those figures are of the mean over directions. In the worst one, half of the heat is carried by modes that hold 0.99% of the heat capacity, and the carriers' velocities have a median component that way of 0.93 km/s, and their lifetimes a median of 1.1 ps. In the best, those are 1.8%, 1.4 km/s and 0.77 ps.", "By frequency, in steps of 50 cm⁻¹ from zero, the shares of the heat are 57, 13, 5, 3, 3, 3, 1, 1, 6 and 6%, with 4% above 500. By branch, counted from the lowest at each wavevector, the first 6 carry 19, 19, 11, 6, 3 and 2%, and the other 78 together 41%.", "These are the 8 modes with the largest shares of the heat on this mesh of 135 wavevectors, each with its number of equivalent wavevectors, its frequency, speed and lifetime, and their joint share: branch 2 at q = (1/9, 0, −1/3), ×2, 19 cm⁻¹, 2.2 km/s, 5.0 ps, 2.3%; branch 2 at q = (1/9, 0, 0), ×2, 17 cm⁻¹, 2.4 km/s, 4.5 ps, 2.2%; branch 3 at q = (1/9, 0, 0), ×2, 20 cm⁻¹, 2.6 km/s, 3.6 ps, 2.1%; branch 2 at q = (1/9, 0, 1/3), ×2, 18 cm⁻¹, 1.9 km/s, 5.1 ps, 1.8%; branch 1 at q = (1/9, 0, 0), ×2, 11 cm⁻¹, 1.5 km/s, 9.0 ps, 1.7%; branch 2 at q = (0, 1/5, 0), ×2, 17 cm⁻¹, 2.1 km/s, 3.7 ps, 1.6%; branch 3 at q = (1/9, −1/5, 0), ×2, 32 cm⁻¹, 3.1 km/s, 1.8 ps, 1.6%; branch 3 at q = (0, 1/5, 0), ×2, 34 cm⁻¹, 3.0 km/s, 1.5 ps, 1.4%. The modes nearest Γ also stand for the longer waves that the mesh misses, so their shares, and those of the lowest frequencies, depend on the mesh. The four-phonon rates are sampled at random, so the lifetime and share of a mode that is scattered mostly that way can be far off.", "It would be 23% higher without four-phonon scattering, the same with one isotope of each element, and 1% lower by relaxation times, which treat every collision as resisting the flow. Tunnelling between modes gives 68% of it, or 0.60 W/(m K), which is left out of the shares of the heat above. Our own correction for the longest sound waves, which phono3py's mesh samples poorly, gives 4% of the conductivity. In grains of 100 nm, whose walls scatter every phonon, it is 0.88 W/(m K), or 99% as much. That includes 0.60 W/(m K) of tunnelling, which was calculated again with the walls' scattering added to the modes' widths. Of the heat in those grains, tunnelling aside, half is carried below 44 cm⁻¹ and nine tenths below 453, and the lowest three branches carry 47%. With tunnelling, the conductivity within such a grain is 0.62 W/(m K) along a, 0.92 along b and 0.99 along c. Tunnelling isn't calculated again for the mean values without four-phonon scattering and with one isotope of each element, but is held at 0.60 W/(m K).", "By the fitted force constants, the lowest optical mode at Γ is 29 cm⁻¹, with 57% of its kinetic energy on Ag (17% on Ag3 and 12% on Ag1) and 43% on F; and the lowest mode of the waves that double the cell, at q = (0, 0, 1/2), is 16 cm⁻¹, moving the atoms mostly along b, with 66% of its kinetic energy on Ag (18% on Ag6 and 17% on Ag5) and 34% on F. Under 40 cm⁻¹ the fit can be off by tens of cm⁻¹, and can hide a weak instability. A mode can be low because its atoms are heavy, so these shares needn't show which atom is held most loosely.", "At 600 K its phonons are strongly damped. Heat then also shifts their frequencies, which is left out, and can change the value by a third or more.", "In its harmonic spectrum, by frozen waves, a mode at Γ or on the zone's boundary is too soft, beside the calculation's noise, to be sure of its frequency or that it's real.", "The remaining notes are on the crystal's structure and ground state.", "Its opposed Ag moments are equal, as in an antiferromagnet, and it counts as ferrimagnetic only because no symmetry relates their sites.", "Against the structure on which the magnetic orders were first compared, the lowest one's relaxation strains the crystal by up to 1.1% and shifts atoms by up to 0.15 Å.", "Without a U, the gap in r²SCAN of a compound with moments on an open d shell can be several times too narrow."]}, "run_times": {"this_property": ["Drawing of randomly displaced supercells: 5 s on 4 vCPUs (AMD EPYC).", "r²SCAN single point, 146 runs (spin-polarised): from 69 s (84 atoms, 16 k-points) to 14 min (140 atoms, 30 k-points) on 16 vCPUs, summing to 9.4 h.", "PBEsol+U single point, 3 runs (28 atoms, spin-polarised): from 11 s (24 k-points) to 70 s (112 k-points) on 16 vCPUs (Intel Xeon), summing to 95 s.", "PBEsol+U search for the lowest filling of the orbitals (28 atoms, 8 k-points, spin-polarised, light settings): 49 s on 4 vCPUs (Intel Xeon).", "PBEsol+U relaxation (28 atoms, 48 k-points, spin-polarised, 10 steps): 2.3 min on 16 vCPUs (Intel Xeon).", "PBEsol+U single point with band energies, 3 runs (28 atoms, 112 k-points, spin-polarised): from 68 s (bands at 30 k-points) to 93 s (bands at 109 k-points) on 16 vCPUs (Intel Xeon), summing to 4.2 min.", "PBEsol+U DFPT permittivity and Born charges with their ground state (28 atoms, 72 k-points, further k-points of its own for the field's response, spin-polarised): 4.9 min on 16 vCPUs (Intel Xeon).", "phono3py and FourPhonon, phonon Boltzmann transport with three-phonon scattering and randomly sampled four-phonon processes, after a fit of force constants to given forces (28 atoms, 135 three-phonon q-points): 15 min on 32 vCPUs (AMD EPYC).", "Together these used 163 vCPU-hours."]}}